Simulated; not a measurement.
{"formula": "Cs2CdFe3F12", "space_group": "C2/m", "property": "magnetic ground state among collinear orders", "method": {"name": "r²SCAN+U (U = 2.5 eV on Fe)", "program": "dft", "known_error": "On oxides and halides with a U in our tests, it told rightly whether a magnet has a net moment or is an antiferromagnet in 158 of 184, missed measured ordered moments by 0.3 μB on average, and gave an order to 10 of 11 that really have none. Its competing phases and elements may have used any of our builds. Put on one zero, their energies agreed within 0.13 meV per atom in nine of ten, but about one magnetic run in fifty ended in another state."}, "notes": ["The moments are spins alone, and a site's is that within a sphere whose radius is about 0.4 of its atom's shortest bond.", "A label such as Fe2 counts that element's sites, in the structure's order.", "In our tests on five chlorides and bromides, the gap in r²SCAN with a U was up to 1.5 eV too narrow. We have tested no fluoride, whose gap may be several eV too narrow.", "With a U, an order of the d orbitals can distort a crystal far more than it really does."], "caution": "Some of these results are doubtful; see the notes after them.", "structure": {"cell": {"a": 12.925, "b": 7.589, "c": 7.461, "beta": 124.84}, "sites": [["Cs", "4i", 0.3785, 0, 0.1457], ["Cd", "2a", 0, 0, 0], ["Fe", "2c", 0, 0, 0.5], ["Fe", "4f", 0.25, 0.25, 0.5], ["F", "4i", 0.0886, 0, 0.8209], ["F", "4i", 0.2939, 0, 0.5428], ["F", "8j", 0.1133, 0.2132, 0.5277], ["F", "8j", 0.138, 0.2178, 0.1876]], "relaxed_in": "r²SCAN+U (U = 2.5 eV on Fe)", "starting_structure": "a calculated one from the Alexandria database"}, "values": {"magnetic_order": "ferrimagnetic", "kind_of_order_is_decided_in_this_method": false, "net_moment_μB_per_formula_unit": 4.0, "magnetisation_T": 0.16, "site_moments_μB": {"Fe2": [4.06, -4.06], "Fe1": 3.44, "F3": [0.11, -0.08], "F1": 0.04, "F4": [0.09, -0.09]}, "list_of_orders": [{"order": "the ground state's order (spins opposed in half of the Fe1–Fe2 pairs at 3.75 Å, all of the Fe2–Fe2 pairs at 3.80 Å, all at 6.47 Å and all at 6.51 Å)", "energy_meV_per_magnetic_atom": -37}, {"order": "spins opposed in half of the Fe1–Fe2 pairs at 3.75 Å, all of the Fe2–Fe2 pairs at 3.80 Å, none at 6.47 Å and all at 6.51 Å", "energy_meV_per_magnetic_atom": -37}, {"order": "spins opposed in half of the Fe1–Fe2 pairs at 3.75 Å, all of the Fe2–Fe2 pairs at 3.80 Å, all at 6.47 Å and none at 6.51 Å", "energy_meV_per_magnetic_atom": -37}, {"order": "parallel spins", "energy_meV_per_magnetic_atom": 0}]}, "ground_state": {"method": "r²SCAN+U", "program": "dft", "energy_above_hull_meV_per_atom": 8}, "notes_on_the_results": {"notes": ["By their coarse meshes of k-points, the list's energies can be several meV off.", "The crystal's relaxation began in space group R-3m with 18 atoms in the primitive cell, and didn't keep that symmetry.", "The magnetic order is undecided, since the lowest states are too close to rank with confidence. One of them has opposed spins and no net moment, and the values are for another. Spins are opposed in half of the Fe1–Fe2 pairs at 3.75 Å and in all of the Fe2–Fe2 pairs at 3.79 Å. The pairs that F bridges at over 140° are Fe–F–Fe at 3.79 Å (152°), all opposed.", "This is the lowest state found from 11 collinear starts. The list's distances and energies, per Fe, are from rougher runs with fewer k-points, on the structure relaxed from parallel spins. With the two compared states relaxed and with the full k-points, this state lies 38 meV per Fe below parallel spins. The list leaves out further states, from −37 up.", "The electrons with a U may settle in several states, and this is the lowest that a search found in this cell. The orbitals with a U have less symmetry than the starting structure, and the atoms were free to follow."]}}